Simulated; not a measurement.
{"fragment": "CHCN", "formula": "C2HN", "face": "Ni(111)", "about": "Part of a network of reactions for the thermal atomic layer deposition of Ni on itself. The slab was cut from the crystal at rev-vdW-DF2's lattice (a = 3.497 Å), and is 6.1 Å thick, with its lowest 50% of atoms held. It's a magnet in rev-vdW-DF2, with up to 0.7 μB on an atom, and the learned potentials that proposed its structures take no spin. In rev-vdW-DF2's tests of this slab with Cl, CO and an adatom, a finer k-mesh than the energies' moved an energy of adsorption by up to 0.01 eV (0.8%), a wider cell (where the site was the same) by 0.007 eV (0.4%), and more held layers by 0.01 eV (0.6%), where the percentages are of those energies' mean size. r²SCAN+rVV10 makes the clean slab a stronger magnet than rev-vdW-DF2 does (0.81 μB an atom against 0.65), and can stand apart on it: counted from CH₄ and H₂, it puts a C atom 0.48 eV higher, against at most 0.13 on the pure metals without spin.", "method": "Plane-wave PAW DFT. rev-vdW-DF2 made the structures and vibrations, from starts that learned potentials proposed, and r²SCAN+rVV10, optB88-vdW and RPBE are single points on those structures. optB88-vdW is close kin to rev-vdW-DF2, so their agreement shows little, and RPBE has no dispersion, so it binds large fragments too weakly. A star marks what is adsorbed. Each fragment is alone in its cell on a clean face, where a film that grows is crowded and rough. Energies are electronic, with no zero-point energy unless they say so. The slab is Ni64, with its lowest 32 atoms held, in a cell of 0.85 nm² by 22.5 Å, with a dipole correction. Its k-mesh is 2×2 shifted for structures and 3×3 shifted for energies, which are extrapolated from a Gaussian smearing of 0.2 eV. Each energy had a search for lower electronic states. rev-vdW-DF2's also tested for a magnet, and the other methods have spin only where it found one. Free molecules and solids were relaxed in rev-vdW-DF2 too, in cells and meshes of their own, and each method has one cutoff for them and the slab. Atoms count as bonded within 1.22 times the sum of their covalent radii plus 0.1 Å, and hollows of different stacking aren't told apart. Wavenumbers are with the slab held still, so by the reduced mass the stretch of a bond to one of its atoms is too low, by up to about half where that atom is much the lighter.", "search": "The learned potential PET-MAD relaxed 112 starts, which were made by docking it at random sites. It then tried 64 changes to the lowest. Another learned potential relaxed 144 more starts. DFT relaxed 4 of the proposed structures.", "known_errors": ["Against 9 binding energies of H, O and small molecules on Ru, Rh and Ir, derived from measurements, the mean absolute error was 0.33 eV (29% of the mean size) in rev-vdW-DF2, 0.49 (43%) in r²SCAN+rVV10, 0.33 (29%) in optB88-vdW and 0.29 (25%) in RPBE. In rev-vdW-DF2, all of them were too strong. RPBE's error is mostly that of NH₃ and two alkanes, which it binds too weakly or not at all. In rev-vdW-DF2, 7 differences between them of over 0.2 eV (0.61 on average) were 25% off, and 100% had the right sign. So rev-vdW-DF2 missed our pass mark (0.2 eV and 25%, with differences under 50% off and 85% right in sign). Trends between faces are barely tested. No measured case had a halogen, a precursor or a large ligand, or was on Mo or a compound.", "A random 75 early fragments were searched again, about three times as hard and from another seed. In rev-vdW-DF2 that found a state over 0.1 eV lower (3% of a mean formation energy) in 6 of them, by at most 0.8 eV. The larger ones among them had had about 50 to 65 starts on PET-MAD, where later ones have 112."], "first_starts_that_became_something_else_on_PET-MAD": {"CCHN*": 4}, "formation_energy_eV": {"reaction": "2 CH4(g) + NH3(g) → CHCN* + 5 H2(g)", "rev-vdW-DF2": 3.38, "r²SCAN+rVV10": 3.74, "optB88-vdW": 3.41, "RPBE": 4.49, "range": "1.11 eV, 30% of their mean size (0.36 eV without RPBE)", "signs": "agree"}, "in_rev-vdW-DF2": {"bonded": "C to 3 Ni; C to 2 Ni; N to 2 Ni", "bonds_to_the_slab_Å": {"C1–Ni(s)": [1.94, 2.06, 2.11], "C3–Ni(s)": [1.93, 2.09], "N4–Ni(s)": [1.96, 1.99]}, "own_bonds_Å": {"C1–H2": 1.1, "C1–C3": 1.4, "C3–N4": 1.27}, "bader_charge_e": -0.83, "bader_charges_e": {"C1": -0.27, "H2": 0.1, "C3": 0.35, "N4": -1.02}, "work_function_eV": {"clean": 5.33, "with_it": 5.12}, "d_band_centre_of_the_bonded_atoms_when_clean_eV": -1.46, "moment_of_the_cell_μB": {"clean": 41.45, "with_it": 40.04}, "largest_move_of_a_slab_atom_Å": 0.17, "wavenumbers_cm-1": "126 225 267 299 372 425 495 647 925 963 1596 2997", "poses_and_their_eV_above_it_on_the_structures_mesh": [["C to 3 Ni; C to 2 Ni; N to 2 Ni", 0.0], ["C to 3 Ni (×2); N to 1 Ni", 0.13]], "structure_Å": "C1 0.00 0.00 1.45; H2 0.50 0.34 2.37; C3 -0.84 -1.12 1.45; N4 -1.49 -2.19 1.60; Ni(s) -1.07 0.87 0.09; Ni(s) 0.33 -1.37 -0.06; Ni(s) 1.40 0.82 0.09; Ni(s) -2.37 -1.31 0.05; Ni(s) -1.07 -3.46 0.17"}, "run_times": ["a search for a fragment's poses with the learned potential PET-MAD (68 atoms): 320 s on 16 vCPUs (Intel Xeon).", "relaxations with a learned potential, and not DFT (68 atoms): 24 s on one shared H100.", "rev-vdW-DF2 relaxation of a slab, 5 runs (64 to 68 atoms): 78 to 422 s each on 16 vCPUs (AMD EPYC, Intel Xeon).", "rev-vdW-DF2 single point on a slab, with a search for lower electronic states, 3 runs (64 to 68 atoms): 145 to 311 s each on 16 vCPUs (AMD EPYC, Intel Xeon).", "r²SCAN+rVV10 single point on a slab, with a search for lower electronic states, 2 runs (64 to 68 atoms): 520 to 550 s each on 16 vCPUs (AMD EPYC, Intel Xeon).", "optB88-vdW single point on a slab, with a search for lower electronic states, 2 runs (64 to 68 atoms): 158 to 326 s each on 16 vCPUs (AMD EPYC, Intel Xeon).", "RPBE single point on a slab, with a search for lower electronic states, 2 runs (64 to 68 atoms): 231 to 316 s each on 16 vCPUs (Intel Xeon).", "rev-vdW-DF2 force constants of an adsorbate by finite differences in the DFT code (68 atoms): 909 s on 16 vCPUs (Intel Xeon)."]}